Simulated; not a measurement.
{"formula": "TlSrCrCl6", "space_group": "P-31c", "property": "band gap", "method": {"name": "HSE06, without phonons or spin–orbit coupling, but for the values that name the coupling", "program": "dft", "known_error": "In our tests on 44 magnetic insulators of 3d metals, HSE06 missed the measured gap, mostly an edge of absorption, by 0.7 eV on average, and was usually too wide."}, "notes": ["Whether the gap is direct is judged in the zone of the magnetic cell, which is twice as large as the crystal's primitive cell and folds its bands.", "Excitations within a partly filled d shell can absorb light far below this gap.", "That is with the moments along c, and is only an estimate, since a magnet's band edges may be other states in the two methods.", "The remaining notes are on the crystal's structure and ground state.", "r²SCAN+U+rVV10 can choose the wrong magnetic order, or give one to a crystal that really has none."], "caution": "The crystal's structure or ground state is in some doubt; see the notes after the results.", "structure": {"cell": {"a": 7.02, "c": 12.345}, "sites": [["Tl", "2b", 0, 0, 0], ["Sr", "2c", "1/3", "2/3", 0.25], ["Cr", "2d", "2/3", "1/3", 0.25], ["Cl", "12i", 0.0552, 0.3983, 0.6376]], "relaxed_in": "r²SCAN+U+rVV10 (U = 1 eV on Cr)", "starting_structure": "a calculated one from the Alexandria database"}, "values": {"band_gap_eV": 3.08, "gap_type": "indirect, but nearly direct", "least_direct_gap_eV": 3.09, "band_gap_with_spin_orbit_eV": 3.06, "sizes_of_the_largest_moments_within_atomic_spheres_μB": {"Cr": 2.78}}, "ground_state": {"method": "r²SCAN+U+rVV10", "program": "dft", "energy_above_hull_meV_per_atom": 77, "band_gap_eV": 2.23, "band_gap_with_spin_orbit_eV": 2.21, "magnetic_order": "antiferromagnetic", "kind_of_order_is_decided_in_this_method": false}, "notes_on_the_results": {"notes": ["The gap with spin–orbit coupling is HSE06's, less the 0.02 eV that the coupling takes from the gap in r²SCAN+U+rVV10 on this structure.", "The remaining notes are on the crystal's structure and ground state.", "The magnetic order is undecided, since the lowest states are too close to rank with confidence. The spins lie 7.0 Å or more apart and hardly couple, so they would be paramagnetic at all but the lowest temperatures."]}, "run_times": {"this_property": ["HSE06 single point with band energies (36 atoms, 6 k-points, bands at 9 k-points, spin-polarised): 2.5 min on 32 vCPUs (Intel Xeon)."]}}